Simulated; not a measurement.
{"material": "amorphous Si₀.₈Ti₀.₂O₁.₇₁N₀.₁₉ on GaN", "family": "amorphous insulators on GaN and silicon carbide", "design": {"channel": "GaN", "host": "Si", "guest": "Ti", "share": 0.2, "nitrogen": 0.1}, "what": "one cell of amorphous Si₀.₈Ti₀.₂O₁.₇₁N₀.₁₉", "formula": "Ti8N8O68Si32", "method": "Quenched from the melt with the learned potential PET-MAD, which also gave the vibrations, and relaxed with its cell in r²SCAN (our DFT code). The gap with vibrations is from one snapshot, so its difference from the gap at rest is noisy. A gap is at Γ. It passes over one filled level for every 20 anions, and up to as many empty ones that are spread over fewer than ten atoms. The optical permittivity is from r²SCAN in VASP.", "check_against_measurements": {"summary": "Barriers for holes were compared with 18 photoemission values from three groups, mostly of simple oxides on GaN. A change of insulator within one group's values was 0.63 eV off, against 1.03 eV for predicting no change, but among the metal oxides alone it was hardly better than predicting no change. Barriers for electrons failed the same check (1.6 eV off, no better than no change), and oxynitrides, the interface's own dipole and the other properties are unchecked.", "properties": {"barrier for holes": {"bar": "missed, with an error in a change of 0.63 eV, where 0.5 was allowed and predicting no change gives 1.03", "least_change_taken_as_resolved": "0.65 eV"}}, "failed": {"barrier for electrons": "an error in a change of 1.63 eV, against a bar of 0.50 and 1.60 for predicting no change"}}, "known_limit": "Against 12 measured cases on GaN and SiC, ten of this method's conduction edges were within about 0.8 eV, as often high as low. MgO's was about 3 eV too low, and that of an oxide of Al and Ti 1.5 eV too high. So a change in the barrier for electrons between insulators was no better than predicting none.", "caveats": ["By our own rule, a cell is partly crystallised if its cations' strongest Bragg peak is over half a perfect crystal's. Glassy ones have 0.15 to 0.4 of it, and some lie between.", "The hybrid's gaps of these glasses can miss those of real films by about 2 eV either way. Silica's is 9.9 eV against a measured 8.9 (Afanas'ev and Stesmans, 2000), and MgO's barriers on GaN are 2.3 eV for holes and 0.1 for electrons, against a measured 1.2 and 2.8 (Supardan and colleagues, 2019)."], "quench_ps": 13.8, "partly_crystallised": false, "density_g_cm3": 2.209, "optical_permittivity_zz": 2.497, "gap_ev": {"r2scan": 3.452, "hse06": 4.573, "dielectric_dependent_pbe0": 6.762, "dielectric_dependent_pbe0_with_vibrations": 6.419}, "cations": {"Si": {"anions_around": 3.938, "median_bond_angstrom": 1.625}, "Ti": {"anions_around": 4.25, "median_bond_angstrom": 1.812}}, "largest_force_left_ev_angstrom": 0.049, "structure_from_learned_potential": {"lattice_angstrom": [[12.307, 0.0, 0.0], [0.0, 12.307, 0.0], [0.0, 0.0, 12.307]], "sites_fractional": [["O", 0.9566, 0.998, 0.8687], ["Ti", 0.2207, 0.5542, 0.3496], ["O", 0.9622, 0.0421, 0.6547], ["Si", 0.9561, 0.5431, 0.7945], ["Si", 0.9928, 0.7917, 0.3307], ["O", 0.8877, 0.1056, 0.2896], ["O", 0.0263, 0.4464, 0.7432], ["Si", 0.4691, 0.5119, 0.3977], ["Si", 0.2719, 0.0128, 0.0293], ["O", 0.3152, 0.2739, 0.0256], ["O", 0.6588, 0.0363, 0.8493], ["O", 0.6984, 0.4767, 0.6402], ["N", 0.5862, 0.8981, 0.6896], ["O", 0.8517, 0.1278, 0.9977], ["Si", 0.6182, 0.1451, 0.9125], ["N", 0.9322, 0.5163, 0.1342], ["O", 0.6865, 0.1846, 0.2469], ["Si", 0.3524, 0.2142, 0.1377], ["O", 0.9897, 0.002, 0.0876], ["O", 0.2367, 0.6109, 0.2162], ["O", 0.0075, 0.2947, 0.2598], ["Ti", 0.4176, 0.3202, 0.3095], ["O", 0.3412, 0.4677, 0.3773], ["Si", 0.0861, 0.7023, 0.9481], ["O", 0.1675, 0.0241, 0.6108], ["O", 0.4922, 0.3614, 0.725], ["Si", 0.6721, 0.6074, 0.9478], ["Si", 0.1621, 0.7542, 0.511], ["O", 0.0831, 0.2154, 0.6737], ["Si", 0.616, 0.7935, 0.6012], ["O", 0.1319, 0.2909, 0.9], ["Si", 0.7303, 0.585, 0.7058], ["Si", 0.2313, 0.5478, 0.0987], ["O", 0.1458, 0.7293, 0.6398], ["N", 0.4535, 0.7141, 0.1476], ["Si", 0.8297, 0.2418, 0.9368], ["O", 0.1087, 0.0867, 0.2466], ["O", 0.4206, 0.1772, 0.6515], ["O", 0.3335, 0.9225, 0.9604], ["O", 0.0482, 0.7706, 0.4475], ["Ti", 0.4247, 0.1285, 0.5143], ["O", 0.427, 0.2542, 0.4362], ["Ti", 0.7248, 0.8467, 0.3568], ["O", 0.6317, 0.273, 0.5581], ["Si", 0.064, 0.1067, 0.6004], ["O", 0.2996, 0.071, 0.4502], ["Si", 0.8344, 0.7772, 0.0235], ["Si", 0.9373, 0.6552, 0.144], ["O", 0.6293, 0.7617, 0.2819], ["O", 0.9149, 0.5072, 0.9127], ["O", 0.7366, 0.5217, 0.0257], ["N", 0.48, 0.2385, 0.19], ["Si", 0.4312, 0.6482, 0.0328], ["Si", 0.4453, 0.8684, 0.6683], ["O", 0.4777, 0.6389, 0.3635], ["O", 0.508, 0.1857, 0.8518], ["O", 0.6769, 0.5687, 0.8236], ["O", 0.0403, 0.142, 0.4753], ["O", 0.6997, 0.0901, 0.648], ["Si", 0.096, 0.7661, 0.7537], ["O", 0.7599, 0.1451, 0.447], ["O", 0.8001, 0.9265, 0.7353], ["O", 0.1622, 0.4373, 0.1232], ["O", 0.8511, 0.338, 0.026], ["N", 0.3543, 0.8356, 0.7564], ["O", 0.7083, 0.2429, 0.889], ["O", 0.6871, 0.6924, 0.6463], ["O", 0.1555, 0.6162, 0.0147], ["O", 0.0043, 0.6838, 0.2536], ["Si", 0.6638, 0.1468, 0.5364], ["Si", 0.6817, 0.9879, 0.7308], ["Si", 0.2668, 0.9782, 0.5369], ["N", 0.97, 0.7256, 0.0207], ["O", 0.2902, 0.2755, 0.2385], ["O", 0.1858, 0.9444, 0.1028], ["O", 0.995, 0.8438, 0.729], ["O", 0.0499, 0.8874, 0.2629], ["O", 0.2218, 0.6511, 0.4577], ["Si", 0.3104, 0.8184, 0.8795], ["Si", 0.9051, 0.0093, 0.9897], ["Si", 0.0832, 0.9789, 0.1752], ["Ti", 0.0422, 0.3022, 0.7846], ["O", 0.505, 0.4908, 0.5206], ["O", 0.5614, 0.0819, 0.4841], ["O", 0.8627, 0.5907, 0.7176], ["O", 0.0396, 0.6509, 0.8201], ["O", 0.741, 0.7218, 0.9498], ["N", 0.6104, 0.1178, 0.0424], ["O", 0.3399, 0.0843, 0.1174], ["O", 0.4865, 0.7695, 0.5817], ["O", 0.5257, 0.431, 0.3121], ["O", 0.3157, 0.2594, 0.8132], ["O", 0.3532, 0.5383, 0.0527], ["Si", 0.5183, 0.7022, 0.2566], ["Si", 0.927, 0.9557, 0.7469], ["Si", 0.436, 0.2468, 0.762], ["Ti", 0.5784, 0.3976, 0.6106], ["O", 0.821, 0.7234, 0.146], ["O", 0.913, 0.2597, 0.8357], ["O", 0.2337, 0.861, 0.4904], ["O", 0.8239, 0.9061, 0.0082], ["N", 0.1652, 0.7905, 0.8723], ["O", 0.2207, 0.1022, 0.9443], ["O", 0.3884, 0.9678, 0.5925], ["Si", 0.7604, 0.1049, 0.3219], ["Si", 0.2476, 0.2302, 0.9215], ["O", 0.0936, 0.4826, 0.3379], ["O", 0.712, 0.9836, 0.3087], ["Si", 0.8571, 0.4691, 0.026], ["Ti", 0.0433, 0.4263, 0.2114], ["Si", 0.5948, 0.1796, 0.1537], ["Ti", 0.0158, 0.163, 0.3284], ["O", 0.6801, 0.8351, 0.4936], ["O", 0.8672, 0.8151, 0.3551], ["O", 0.3629, 0.7154, 0.9438], ["O", 0.5472, 0.6103, 0.9813]]}, "structure_after_r2scan": {"lattice_angstrom": [[12.251, -0.119, -0.099], [-0.119, 12.414, 0.332], [-0.099, 0.332, 12.277]], "sites_fractional": [["O", 0.9594, 0.9914, 0.8706], ["Ti", 0.2169, 0.5657, 0.3595], ["O", 0.964, 0.0457, 0.6567], ["Si", 0.9552, 0.5443, 0.7978], ["Si", 0.9885, 0.7847, 0.3306], ["O", 0.8908, 0.1088, 0.2906], ["O", 0.0247, 0.4545, 0.7422], ["Si", 0.4594, 0.5094, 0.3897], ["Si", 0.2717, 0.0108, 0.0255], ["O", 0.3227, 0.2709, 0.0128], ["O", 0.6622, 0.0319, 0.8549], ["O", 0.7012, 0.4825, 0.6353], ["N", 0.5845, 0.8991, 0.6961], ["O", 0.8565, 0.1207, 0.9934], ["Si", 0.622, 0.1394, 0.9119], ["N", 0.9298, 0.5106, 0.1381], ["O", 0.6912, 0.1907, 0.247], ["Si", 0.3568, 0.2083, 0.1275], ["O", 0.9822, 0.9866, 0.0919], ["O", 0.2356, 0.6258, 0.2234], ["O", 0.0174, 0.2956, 0.267], ["Ti", 0.4182, 0.3169, 0.2938], ["O", 0.3295, 0.4715, 0.3831], ["Si", 0.0819, 0.703, 0.9519], ["O", 0.1728, 0.0336, 0.6196], ["O", 0.5023, 0.3544, 0.7197], ["Si", 0.6693, 0.5967, 0.946], ["Si", 0.1582, 0.7559, 0.5144], ["O", 0.0811, 0.2229, 0.6683], ["Si", 0.614, 0.7989, 0.6097], ["O", 0.1392, 0.2941, 0.8889], ["Si", 0.7271, 0.5839, 0.7086], ["Si", 0.2322, 0.5581, 0.1123], ["O", 0.1409, 0.7279, 0.644], ["N", 0.4726, 0.7217, 0.1378], ["Si", 0.8329, 0.2385, 0.9364], ["O", 0.1077, 0.0824, 0.2397], ["O", 0.4267, 0.1757, 0.6445], ["O", 0.3311, 0.9224, 0.9597], ["O", 0.0421, 0.7564, 0.4494], ["Ti", 0.4254, 0.1301, 0.5083], ["O", 0.4306, 0.2577, 0.4265], ["Ti", 0.7244, 0.8539, 0.3667], ["O", 0.6419, 0.276, 0.5514], ["Si", 0.0672, 0.1121, 0.6031], ["O", 0.2937, 0.0783, 0.4482], ["Si", 0.8278, 0.7694, 0.0178], ["Si", 0.9292, 0.6487, 0.1447], ["O", 0.6257, 0.772, 0.2966], ["O", 0.9161, 0.5026, 0.9165], ["O", 0.7346, 0.5104, 0.0268], ["N", 0.4841, 0.2358, 0.1824], ["Si", 0.4357, 0.6506, 0.0333], ["Si", 0.443, 0.8718, 0.6699], ["O", 0.4727, 0.6377, 0.3586], ["O", 0.5095, 0.1744, 0.8483], ["O", 0.673, 0.5541, 0.8247], ["O", 0.0461, 0.1406, 0.4738], ["O", 0.6982, 0.093, 0.652], ["Si", 0.0946, 0.7681, 0.7552], ["O", 0.7658, 0.146, 0.4495], ["O", 0.7996, 0.9272, 0.7385], ["O", 0.1676, 0.4452, 0.1448], ["O", 0.8502, 0.3299, 0.0274], ["N", 0.3468, 0.8427, 0.7551], ["O", 0.7118, 0.2382, 0.8838], ["O", 0.68, 0.6944, 0.6558], ["O", 0.1522, 0.6184, 0.0227], ["O", 0.9937, 0.6807, 0.2549], ["Si", 0.6673, 0.1498, 0.5357], ["Si", 0.6817, 0.9879, 0.7363], ["Si", 0.2618, 0.9845, 0.5394], ["N", 0.9645, 0.7222, 0.0205], ["O", 0.293, 0.2655, 0.2248], ["O", 0.1839, 0.9443, 0.1018], ["O", 0.9938, 0.8455, 0.7276], ["O", 0.057, 0.8802, 0.2684], ["O", 0.2281, 0.6622, 0.4644], ["Si", 0.3081, 0.8214, 0.8801], ["Si", 0.9023, 0.0007, 0.9884], ["Si", 0.0829, 0.9735, 0.1757], ["Ti", 0.0432, 0.3083, 0.7772], ["O", 0.5087, 0.4804, 0.5086], ["O", 0.5634, 0.0874, 0.4818], ["O", 0.8597, 0.5951, 0.7221], ["O", 0.037, 0.6521, 0.8246], ["O", 0.7388, 0.7117, 0.9402], ["N", 0.6159, 0.1178, 0.0447], ["O", 0.3446, 0.0799, 0.1107], ["O", 0.4839, 0.7765, 0.5865], ["O", 0.5082, 0.4402, 0.2949], ["O", 0.32, 0.2543, 0.8007], ["O", 0.3536, 0.5457, 0.0682], ["Si", 0.5211, 0.708, 0.2561], ["Si", 0.9281, 0.9549, 0.7485], ["Si", 0.4415, 0.2402, 0.7551], ["Ti", 0.5868, 0.3951, 0.6045], ["O", 0.8106, 0.7105, 0.1405], ["O", 0.9172, 0.2641, 0.8366], ["O", 0.2166, 0.8723, 0.4953], ["O", 0.8167, 0.8981, 0.0023], ["N", 0.1627, 0.7918, 0.8743], ["O", 0.22, 0.1022, 0.9387], ["O", 0.3884, 0.9701, 0.586], ["Si", 0.7646, 0.1095, 0.3252], ["Si", 0.2519, 0.2288, 0.9106], ["O", 0.0892, 0.4915, 0.3512], ["O", 0.7119, 0.9904, 0.314], ["Si", 0.8563, 0.4607, 0.0294], ["Ti", 0.0448, 0.4324, 0.2258], ["Si", 0.6002, 0.1799, 0.1516], ["Ti", 0.0243, 0.1588, 0.3258], ["O", 0.6857, 0.8451, 0.5061], ["O", 0.864, 0.8155, 0.3505], ["O", 0.3629, 0.7176, 0.9443], ["O", 0.5444, 0.6031, 0.9789]]}, "run_times": ["r²SCAN and HSE06 on the channel's crystal in our DFT code (4 atoms): 11 s on 16 vCPUs (Intel Xeon).", "melt, quench and vibrations of the glass with PET-MAD, 6 runs (116 atoms): 2,561 to 2,648 s each on 4 vCPUs (AMD EPYC).", "r²SCAN relaxation of the glass in our DFT code, 6 runs (116 atoms): 139 to 370 s each on 16 vCPUs (Intel Xeon).", "levels of the glass in our DFT code, once with HSE06 and twice with dielectric-dependent PBE0, 6 runs (116 atoms): 276 to 743 s each on 16 vCPUs (Intel Xeon).", "melt and quench of the insulator on the channel with PET-MAD, 10 runs (293 atoms): 1,291 to 1,917 s each on 16 vCPUs (AMD EPYC).", "r²SCAN relaxation of the stack in our DFT code, 10 runs (383 atoms): 538 to 1,425 s each on 16 vCPUs (Intel Xeon)."]}